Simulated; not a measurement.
{"formula": "CaCuAs", "space_group": "P6_3/mmc", "property": "point defect", "of": {"defect": "Co on Cu's site"}, "method": {"name": "HSE06 supercell at one k-point, with the atoms held where r²SCAN left them after a search in PBEsol, and corrected for its size", "program": "VASP 6.6.1, with our DFT code for the band gap and the permittivities, and pydefect 0.10.1 for the correction", "known_error": "Twelve levels of V to Ni in five semiconductors, none an oxide or halide, lay 0.2 eV too near the valence band on average and up to 0.75."}, "notes": ["Charges from +4 to −2 were calculated, in a supercell of 48 atoms whose images lie 10.7 Å apart. There, at one mean-value k-point, away from Γ, VASP relaxed 31 defect structures with PBEsol, and then, with r²SCAN, the best at each charge that the defect held. A relaxation stops, often at its first step in the second functional, once it is predicted to gain under 4 meV more in the first or 8 meV in the second, and that gain is counted. One that runs out of steps may have up to 50 meV left. The size correction (after Kumagai and Oba) uses a static permittivity of 20 to 22 by axis.", "VASP then ran HSE06 on four of the defect's structures and on the perfect cell, with the atoms held. Those are the states that were stable in r²SCAN or might become so, with any other spin that lay lowest in PBEsol but that neither of the two could hold, and the hybrid hasn't tested any other charge. The valence-band top is the perfect cell's highest level, moved by r²SCAN's step from its k-point to the true top, and the gap of 0.5 eV is HSE06's by our DFT code.", "Where Co has a partly filled d or f shell, its levels are less sure, since its structures and spins come from semilocal functionals, and a hybrid too can misplace such a shell.", "Only the nearest neighbours are listed, so longer bonds may be left out."], "caution": "The crystal's structure or ground state is in some doubt; see the notes after the results.", "structure": {"cell": {"a": 4.158, "c": 7.945}, "sites": [["Ca", "2a", 0, 0, 0], ["Cu", "2c", "1/3", "2/3", 0.25], ["As", "2d", "1/3", "2/3", 0.75]], "relaxed_in": "r²SCAN", "starting_structure": "a calculated one from the Materials Project"}, "values": {"host_band_gap_eV": 0.52, "stable_charges": [0], "transition_levels": []}, "ground_state": {"method": "r²SCAN", "program": "our DFT code", "energy_above_hull_meV_per_atom": 0, "magnetic_order": "none"}, "notes_on_the_results": {"notes": ["The defect is neutral at every Fermi level, with no level found in the gap. No positive state was found to be stable in the gap. No negative state was found to be stable in the gap (though the crossing (0/−1) lies only 0.31 eV inside the conduction band).", "Counting from the valence-band top, the study from r²SCAN's energies, in the same gap, has (0/−1) at 0.35 eV.", "At a charge of 0, with two unpaired electrons and 96% of the atoms' spin on one Co, it has 3 As at 2.36 to 2.47 Å, where Cu had 3 As at 2.40 Å.", "In HSE06 some of the charge is in a band at a charge of +1, so that state is left out.", "The remaining notes are on the crystal's structure and ground state.", "In r²SCAN, a gap as narrow as this crystal's is often half the real one, or less."]}, "run_times": {"this_property": ["Our DFT code, r²SCAN single point (6 atoms, 108 k-points): 4 s on 4 vCPUs (AMD EPYC).", "Our DFT code, HSE06 single point with band energies (6 atoms, 196 k-points, bands at 2 k-points): 40 s on 16 vCPUs (AMD EPYC).", "Our DFT code, r²SCAN single point with band energies (6 atoms, 196 k-points, bands at 4 k-points): 6 s on 4 vCPUs (AMD EPYC).", "Our DFT code, r²SCAN DFPT Γ-point phonons, permittivity and Born charges with their ground state (6 atoms, 256 k-points, further k-points of its own for the field's response): 41 s on 16 vCPUs (AMD EPYC).", "pydefect, finite-size charge corrections, 31 runs: 2 to 3 s each on 4 vCPUs, summing to 71 s.", "Its runs, timed or not, include those on the perfect crystal, and the semilocal search for the defect's structures."]}}